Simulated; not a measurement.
{"formula": "Tl4MnPu3O12", "space_group": "Im-3m", "property": "magnetic ground state among collinear orders", "method": {"name": "r²SCAN+U (U = 1.7 eV on Mn and 1 eV on Pu)", "program": "dft", "known_error": "On oxides and halides with a U in our tests, it told rightly whether a magnet has a net moment or is an antiferromagnet in 158 of 184, missed measured ordered moments by 0.3 μB on average, and gave an order to 10 of 11 that really have none."}, "notes": ["The moments are spins alone, and a site's is that within a sphere whose radius is about 0.4 of its atom's shortest bond.", "A label such as O1 counts that element's sites, in the structure's order.", "The values with spin–orbit coupling rest on a further run, with no atom moved and the spins started along c. All the others leave it out. A small change in an actinide's spin doesn't show that the coupling matters little.", "The moments on plutonium are the spins alone, without the orbital moment, which opposes the spin and is usually as large or larger. The real moments on plutonium, and their order, may be quite different, or they may vanish.", "In our tests on oxides, the gap in r²SCAN with a U missed measured ones by 0.5 eV on average, and was about as often too wide as too narrow."], "caution": "Some of these results are doubtful; see the notes after them.", "structure": {"cell": {"a": 8.505}, "sites": [["Tl", "8c", 0.25, 0.25, 0.25], ["Mn", "2a", 0, 0, 0], ["Pu", "6b", 0, 0.5, 0.5], ["O", "12d", 0.25, 0, 0.5], ["O", "12e", 0.2683, 0, 0]], "relaxed_in": "r²SCAN+U (U = 1.7 eV on Mn and 1 eV on Pu)", "starting_structure": "a calculated one from the Alexandria database"}, "values": {"magnetic_order": "ferromagnetic", "kind_of_order_is_decided_in_this_method": true, "net_moment_μB_per_formula_unit": 11.0, "magnetisation_T": 0.42, "site_moments_μB": {"Mn": 4.3, "Pu": 2.15, "O1": -0.1, "O2": -0.16}, "with_spin_orbit": {"sizes_of_spin_moments_μB": {"Mn": 4.31, "Pu": 1.96, "O": 0.11}, "net_spin_moment_μB_per_formula_unit": 10.64}, "without_it_on_the_same_k_points": {"sizes_of_spin_moments_μB": {"Mn": 4.3, "Pu": 2.15, "O": 0.13}, "net_spin_moment_μB_per_formula_unit": 11.0}, "list_of_orders": [{"order": "parallel spins", "energy_meV_per_magnetic_atom": 0}, {"order": "spins opposed in 1/6 of the Mn–Pu pairs at 4.25 Å and 1/6 of the Pu–Pu pairs at 4.25 Å", "energy_meV_per_magnetic_atom": 14.1}, {"order": "spins opposed in none of the Mn–Pu pairs at 4.25 Å and all of the Pu–Pu pairs at 4.25 Å", "energy_meV_per_magnetic_atom": 14.5}, {"order": "Mn opposed to Pu (spins opposed in all of the Mn–Pu pairs at 4.25 Å and none of the Pu–Pu pairs at 4.25 Å)", "energy_meV_per_magnetic_atom": 77}, {"order": "spins opposed in all of the Mn–Pu pairs at 4.25 Å and all of the Pu–Pu pairs at 4.25 Å", "energy_meV_per_magnetic_atom": 87}]}, "ground_state": {"method": "r²SCAN+U", "program": "dft", "energy_above_hull_meV_per_atom": 225}, "notes_on_the_results": {"notes": ["By their coarse meshes of k-points, the list's energies can be several meV off.", "The pairs that O bridges at over 140° are Mn–O–Pu at 4.25 Å (180°); and Pu–O–Pu at 4.25 Å (180°).", "This is the lowest state found from six collinear starts. The list's distances and energies, per Mn or Pu atom, are from rougher runs with fewer k-points, on the structure relaxed from parallel spins. With the two compared states relaxed and with the full k-points, the best other state (spins opposed in none of the Mn–Pu pairs at 4.25 Å and all of Pu–Pu at 4.25 Å) lies 11.2 meV per Mn or Pu atom higher. The gap depends on the magnetic order: on the k-points of the final runs in r²SCAN+U, an order with opposed spins at +11.2 meV per Mn or Pu atom has a gap about 0.3 eV wider than the given order's. The list leaves out further states, from +28 up.", "An order of the f orbitals shifts atoms by up to 0.06 Å, which is averaged out in the structure that is given. Before that averaging, Pu has 6 O (2 at 1.97, 2 at 2.07 and 2 at 2.18 Å).", "The electrons with a U may settle in several states, and this is the lowest that a search found in this cell. The orbitals with a U have less symmetry than the starting structure, and the atoms were free to follow."]}}